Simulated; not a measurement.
{"formula": "Sn(PO4)F", "space_group": "Pnma", "property": "refractive index and optical absorption", "method": {"name": "r²SCAN by independent particles, moved to HSE06's gap, without excitons, local fields, phonons or spin–orbit coupling", "program": "dft", "known_error": "In our tests on 54 crystals with direct gaps over 1.2 eV, it missed the refractive index measured below the gap by 3% on average, while Abbe numbers were about a quarter too high, and absorption near the edge was often only half the measured."}, "notes": ["The remaining notes are on the crystal's structure and ground state.", "The gap in r²SCAN is typically 20 to 30% too narrow, by our tests."], "structure": {"cell": {"a": 7.731, "b": 6.4, "c": 7.254}, "sites": [["Sn", "4c", 0.1264, 0.25, 0.248], ["P", "4c", 0.3732, 0.25, 0.6285], ["O", "4c", 0.0399, 0.25, 0.9872], ["O", "4c", 0.2111, 0.25, 0.5077], ["O", "8d", 0.1284, 0.5607, 0.2575], ["F", "4c", 0.3775, 0.25, 0.1536]], "relaxed_in": "r²SCAN", "starting_structure": "a calculated one from the Materials Project"}, "values": {"refractive_index_at_long_wavelengths": 1.62, "electronic_permittivity": 2.63, "refractive_index_at_589_nm": 1.64, "refractive_index_at_589_nm_by_polarisation": {"along a": 1.6, "along b": 1.66, "along c": 1.64}, "birefringence_at_long_wavelengths": 0.051, "birefringence_at_589_nm": 0.056, "abbe_number": 64, "onset_of_direct_absorption_at_1_per_μm_eV": 5.87, "onset_above_band_gap_eV": 0.9, "onset_of_direct_absorption_at_10_per_μm_eV": 6.73, "direct_absorption_at_589_nm_per_μm": 0, "efficiency_of_an_ideal_solar_cell_0.5_μm_thick_by_direct_absorption_percent": 0.0}, "ground_state": {"method": "r²SCAN", "program": "dft", "energy_above_hull_meV_per_atom": 0, "magnetic_order": "none"}, "notes_on_the_results": {"notes": ["Every transition is moved up by 1.17 eV, which makes the least direct gap 4.98 eV, as in HSE06. That is also its band gap, to within 0.02 eV.", "The transition across r²SCAN's least direct gap, at Γ, is forbidden or nearly so: its Kane energy 2|p|²/m is under 0.01 eV. The first transition at that point whose mean Kane energy is 1 eV or more lies 1.57 eV higher.", "Direct absorption that is under 1 per μm, but can still matter in a thick piece, begins at the least direct gap of 4.98 eV.", "Some polarisation reaches 1 per μm at 5.56 eV, and at 6.29 eV all of them do, a spread of 0.72 eV. By axis, it is first reached at 6.29 eV along a, 5.56 eV along b and 6.17 eV along c.", "Up to 12 eV, the mean ε₂, smoothed, has a peak of 1.3 at 7.7 eV.", "The onsets share the error of HSE06's gap. In our tests on crystals other than halides to which it gave 4 to 6 eV, HSE06 missed 14 measured band gaps by 0.4 eV on average, nearly always too narrow, and 28 edges of absorption by as much, either way."]}, "run_times": {"this_property": ["HSE06 single point with band energies (28 atoms, 3×3×3 k-mesh, bands at 7 k-points): 25 s on 16 vCPUs (AMD EPYC).", "r²SCAN single point with independent-particle optics, 2 runs (28 atoms, 48 k-points): 34 s (1 k-point for the optics, 47 empty bands) and 11 min (80 empty bands) on 4 vCPUs (AMD EPYC).", "Together these used 54 vCPU-minutes."]}}